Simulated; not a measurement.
{"formula": "InGa2AlO6", "space_group": "C2/c", "property": "Seebeck coefficient against doping and temperature", "of": {"carriers": "holes"}, "method": {"name": "Boltzmann equation at a constant relaxation time, on HSE06's bands with spin–orbit coupling, as our own script fitted them to its levels and r²SCAN's", "program": "The DFT code and BoltzTraP2 26.3.1"}, "notes": ["BoltzTraP2 interpolated the bands from 304 k-points that symmetry leaves distinct, and misses further points near the edges by about 1 meV.", "Each mass is that of one parabolic band with as many holes and the same conductivity or Seebeck coefficient.", "While one sign of carrier conducts, the coefficient depends on how the relaxation time changes with energy, and not on its length. The second set of values has scattering in proportion to the density of states, which in doped crystals missed measurements by more, nearly always falling short, and sometimes had the wrong sign.", "The highest power factor is sought among the dopings of 10¹⁷ to 10²¹ per cm³ that give the coefficient the carriers' own sign, and leave the Fermi level within 0.5 eV of the gap.", "Doping only moves the Fermi level in the static crystal's bands, which is crude at 10²¹ per cm³. Phonon drag and polarons are left out, and whether the crystal can be so doped or so heated isn't calculated.", "The remaining notes are on the crystal's structure and ground state.", "The gap in r²SCAN is typically 20 to 30% too narrow, by our tests."], "caution": "Some of these results are doubtful; see the notes after them.", "values": {"net_doping_per_cm3": [1e+18, 1e+19, 1e+20, 1e+21], "seebeck_coefficient_microvolt_per_K": {"300 K": [693, 495, 297, 109], "600 K": [753, 555, 356, 159], "900 K": [782, 584, 385, 186]}, "seebeck_coefficient_with_scattering_by_density_of_states_microvolt_per_K": {"300 K": [663, 465, 270, 89], "600 K": [726, 527, 329, 132], "900 K": [756, 558, 359, 160]}, "seebeck_coefficient_by_axis_microvolt_per_K": {"best conducting": {"300 K": [694, 495, 298, 111], "600 K": [754, 556, 358, 160], "900 K": [781, 583, 384, 184]}, "second": {"300 K": [696, 497, 299, 105], "600 K": [749, 550, 352, 153], "900 K": [782, 584, 386, 188]}, "third": {"300 K": [663, 465, 268, 87], "600 K": [735, 537, 339, 150], "900 K": [806, 608, 411, 228]}}, "conductivity_over_relaxation_time_1e18_per_ohm_m_s": {"300 K": [0.013, 0.13, 1.3, 13], "600 K": [0.012, 0.12, 1.2, 11], "900 K": [0.0098, 0.098, 0.98, 9.0]}, "conductivity_over_relaxation_time_by_axis_1e18_per_ohm_m_s": {"best conducting": {"300 K": [0.034, 0.34, 3.4, 33], "600 K": [0.031, 0.31, 3.0, 28], "900 K": [0.025, 0.25, 2.5, 23]}, "second": {"300 K": [0.0049, 0.049, 0.49, 4.8], "600 K": [0.0043, 0.043, 0.43, 3.9], "900 K": [0.0035, 0.035, 0.35, 3.2]}, "third": {"300 K": [0.0011, 0.011, 0.11, 0.83], "600 K": [0.0008, 0.008, 0.079, 0.67], "900 K": [0.00066, 0.0066, 0.065, 0.6]}}, "fermi_level_below_the_valence_band_top_eV": {"300 K": [-0.15, -0.09, -0.03, 0.06], "600 K": [-0.35, -0.23, -0.11, 0.04], "900 K": [-0.56, -0.38, -0.2, -0.01]}, "conductivity_mass_in_electron_masses": {"300 K": [2.1, 2.1, 2.1, 2.2], "600 K": [2.4, 2.4, 2.4, 2.6], "900 K": [2.9, 2.9, 2.9, 3.1]}, "seebeck_mass_in_electron_masses": {"300 K": [4.7, 4.7, 4.6, 4.0], "600 K": [3.7, 3.7, 3.7, 3.3], "900 K": [3.1, 3.1, 3.1, 2.8]}, "highest_power_factor_over_relaxation_time_1e10_W_per_m_K2_s": {"300 K": 18, "600 K": 28, "900 K": 31}, "doping_at_that_power_factor_per_cm3": {"300 K": 5e+20, "600 K": 8e+20, "900 K": 1e+21}, "seebeck_coefficient_at_that_power_factor_microvolt_per_K": {"300 K": 166, "600 K": 182, "900 K": 189}, "gap_of_these_bands_eV": 3.84}, "structure": {"cell": {"a": 9.428, "b": 8.991, "c": 5.25, "beta": 98.16}, "sites": [["In", "4e", 0, 0.0942, 0.25], ["Ga", "8f", 0.1839, 0.4078, 0.2956], ["Al", "4e", 0, 0.7224, 0.25], ["O", "8f", 0.1054, 0.2638, 0.0769], ["O", "8f", 0.1162, 0.102, 0.6391], ["O", "8f", 0.1315, 0.4135, 0.6269]], "relaxed_in": "r²SCAN", "starting_structure": "a calculated one from the Alexandria database"}, "ground_state": {"method": "r²SCAN", "program": "dft", "energy_above_hull_meV_per_atom": 38, "magnetic_order": "none"}, "notes_on_the_results": {"notes": ["The bands are r²SCAN's, corrected by a fit to HSE06's own levels at 41 k-points. Near the edges the fit misses a point that is left out of it by about 3 meV, on average.", "The bands have a gap of 3.84 eV, against a gap of 2.75 eV in r²SCAN with spin–orbit coupling.", "Within 0.3 eV of their top, the valence bands have maxima at the zone-boundary point k = (1, 0, 0) (one valley). Here k is in the reciprocal axes of the conventional cell. Valleys with a barrier of under 15 meV between them count as one.", "The values without an axis are for grains of all orientations side by side. In so low a symmetry the axes are the conductivity's principal ones, which are found anew at each doping and temperature. It can conduct under 5% as well along the third as it does at best, so the coefficient there is of little use."], "on_the_method": {"known_error": "In our only tests with gaps over 1 eV in r²SCAN, on three oxides and TiCoSb, whose gaps reach 2.2 eV, it fell short of all 14 measured coefficients, typically by a third."}}, "run_times": {"this_property": ["r²SCAN+SOC single point with band energies, 6 runs (20 atoms, 48 k-points): from 15 s (bands at 11 k-points) to 45 s (bands at 83 k-points) on 16 vCPUs (AMD EPYC), summing to 3.4 min.", "Gaussian-process model of a hybrid's correction to the bands, 3 runs: 2 to 3 s each on 4 vCPUs (Intel Xeon), summing to 7 s.", "HSE06+SOC single point with band energies, 3 runs (20 atoms, 24 k-points, light settings): from 2.6 min (bands at 9 k-points) to 3.3 min (bands at 12 k-points) on 16 vCPUs (AMD EPYC), summing to 8.9 min.", "BoltzTraP2, band interpolation and Boltzmann transport (20 atoms, 10 bands, 304 irreducible k-points): 9 s on 4 vCPUs (Intel Xeon).", "BoltzTraP2, band interpolation and search for valleys (20 atoms, 10 bands, 304 irreducible k-points): 4 s on 4 vCPUs (Intel Xeon).", "Together these used 3.3 vCPU-hours."]}}